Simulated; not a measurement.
{"formula": "TbBi2O4I", "space_group": "P4/mmm", "property": "lattice thermal conductivity", "of": {"temperature_K": 300}, "method": {"name": "the phonons' Boltzmann equation with three-phonon, four-phonon and isotope scattering, and wave-like tunnelling between branches, on forces from r²SCAN", "program": "Our DFT code, phono3py 4.13 and FourPhonon 1.3, with our own scripts for the force constants", "known_error": "In our test of r²SCAN near 300 K on 44 crystals that are bonded in three dimensions, it lay typically 13% above single crystals' measured values and 50% above polycrystals', and one in ten was off by a factor of 2."}, "notes": ["The conductivity is a mean over directions, for the perfect lattice as it is at 0 K, whether or not that survives to this temperature.", "The force constants were fitted to the forces in 90 randomly displaced supercells, with Born charges found by perturbation theory in our DFT code with r²SCAN.", "The strongest bonds set the cubic forces' share, which says little of a loosely held atom.", "The carriers' medians are weighted by the heat that each mode carries, and that of the free path needn't be the product of the other two. These medians follow whichever modes still carry the heat, so more scattering can raise them.", "The carriers' speed along a direction is only its part that way, and the figures that name no direction are of the mean.", "Branches are counted from the lowest at each wavevector.", "The phonons' mesh has 1,125 wavevectors, and a listed mode's share of the heat is that of all its equivalent wavevectors together. The modes nearest Γ also stand for the longer waves that the mesh misses, so their shares, and those of the lowest frequencies, depend on the mesh.", "Tunnelling between branches is in the conductivity, and is left out of the shares of the heat and of the medians.", "The 4f levels of Tb, which scatter phonons and hold heat in a real crystal, are left out.", "Wavevectors q are in the reciprocal axes of the conventional cell.", "The vibrations are calculated without spin–orbit coupling, which can shift them with such heavy atoms.", "Our tests of these vibrations against measurement had no crystal with a partly filled 4f shell in the core.", "The remaining notes are on the crystal's structure and ground state.", "Tb is calculated as trivalent, with its 4f electrons held in the core, so their moment and levels are left out. Its PAW file is pslibrary's, regenerated with an added f projector that was set by agreement with VASP.", "Tb's filled 4f level can really lie above the anions' bands, and narrow the gap greatly.", "The gap in r²SCAN is typically 20 to 30% too narrow, by our tests.", "With spin–orbit coupling a gap in r²SCAN is usually too narrow, so it needn't be nearer the real one than the gap without.", "The ground state's values with spin–orbit coupling are our DFT code's without it, plus the changes that VASP finds in r²SCAN, since our DFT code can't add it with our PAW files that hold 4f electrons in the core."], "caution": "The crystal's structure or ground state is in some doubt; see the notes after the results.", "structure": {"cell": {"a": 3.918, "c": 9.684}, "sites": [["Tb", "1a", 0, 0, 0], ["Bi", "2h", 0.5, 0.5, 0.2549], ["O", "4i", 0, 0.5, 0.1426], ["I", "1b", 0, 0, 0.5]], "relaxed_in": "r²SCAN", "starting_structure": "a measured one from the Crystallography Open Database"}, "values": {"conductivity_W_per_m_K": 5.8, "conductivity_by_axis_W_per_m_K": {"a": 8.0, "b": 8.0, "c": 1.3}, "isotopically_pure_conductivity_W_per_m_K": 5.8, "conductivity_in_100_nm_grains_W_per_m_K": 4.3, "conductivity_by_axis_within_one_100_nm_grain_W_per_m_K": {"a": 6.0, "b": 6.0, "c": 0.8}, "frequency_below_which_heat_is_carried_in_100_nm_grains_cm-1": {"50%": 73, "90%": 303}, "percent_of_heat_by_the_lowest_three_branches_in_100_nm_grains": 46, "lattice_thermal_diffusivity_mm2_per_s": 3.0, "isochoric_heat_capacity_MJ_per_m3_K": 1.93, "heat_carriers": {"median_free_path_nm": 19, "median_speed_km_per_s": 1.9, "median_lifetime_ps": 11, "percent_of_heat_capacity_that_carries_half_the_heat": 4.2}, "heat_carriers_along_the_best_direction": {"median_speed_km_per_s": 1.7, "median_lifetime_ps": 10, "percent_of_heat_capacity_that_carries_half_the_heat": 3.0}, "heat_carriers_along_the_worst_direction": {"median_speed_km_per_s": 1.5, "median_lifetime_ps": 39, "percent_of_heat_capacity_that_carries_half_the_heat": 0.14}, "frequency_below_which_heat_is_carried_cm-1": {"50%": 62, "90%": 274}, "percent_of_heat_by_frequency_cm-1": {"0 to 50": 41, "50 to 100": 40, "100 to 150": 7, "150 to 200": 1, "200 to 250": 1, "250 to 300": 3, "300 to 350": 4, "over 350": 4}, "percent_of_heat_by_branch": {"1": 14, "2": 24, "3": 19, "4": 6, "5": 6, "6": 6, "7 to 24": 26}, "modes_that_carry_the_most_heat": [{"branch": 2, "at": "q = (1/15, 0, 0)", "equivalent_wavevectors": 4, "frequency_cm-1": 17, "speed_km_per_s": 2.9, "lifetime_ps": 140, "percent_of_heat": 3.5}, {"branch": 3, "at": "q = (1/15, 0, 0)", "equivalent_wavevectors": 4, "frequency_cm-1": 25, "speed_km_per_s": 4.3, "lifetime_ps": 54, "percent_of_heat": 3.0}, {"branch": 1, "at": "q = (1/15, 0, 1/5)", "equivalent_wavevectors": 8, "frequency_cm-1": 19, "speed_km_per_s": 2.0, "lifetime_ps": 96, "percent_of_heat": 2.3}, {"branch": 2, "at": "q = (1/15, 1/15, 0)", "equivalent_wavevectors": 4, "frequency_cm-1": 18, "speed_km_per_s": 2.2, "lifetime_ps": 120, "percent_of_heat": 1.6}, {"branch": 3, "at": "q = (1/15, 1/15, 1/5)", "equivalent_wavevectors": 8, "frequency_cm-1": 40, "speed_km_per_s": 3.8, "lifetime_ps": 21, "percent_of_heat": 1.6}, {"branch": 2, "at": "q = (1/15, 0, 1/5)", "equivalent_wavevectors": 8, "frequency_cm-1": 21, "speed_km_per_s": 2.5, "lifetime_ps": 39, "percent_of_heat": 1.4}, {"branch": 3, "at": "q = (1/15, 0, 1/5)", "equivalent_wavevectors": 8, "frequency_cm-1": 30, "speed_km_per_s": 3.4, "lifetime_ps": 21, "percent_of_heat": 1.4}, {"branch": 2, "at": "q = (2/15, 1/15, 0)", "equivalent_wavevectors": 8, "frequency_cm-1": 31, "speed_km_per_s": 2.5, "lifetime_ps": 50, "percent_of_heat": 1.3}], "heat_capacity_weighted_anharmonic_linewidth_percent_of_frequency": 2.9, "cubic_forces_at_classical_thermal_displacements_percent_of_harmonic": 16, "four_phonon_percent_of_heat_carrying_phonons_scattering": 13, "tunnelling_percent_of_conductivity": 3}, "ground_state": {"method": "r²SCAN", "program": "our DFT code", "energy_above_hull_meV_per_atom": 0, "magnetic_order_without_4f_moments": "none"}, "notes_on_the_results": {"notes": ["The conductivity would be 21% higher without four-phonon scattering, and 2% lower in the relaxation-time approximation.", "Our own correction for the longest sound waves, which phono3py's mesh samples poorly, gives 7% of the conductivity.", "The grains' walls are taken to scatter every phonon. The conductivity in grains includes 0.20 W/(m K) of tunnelling, which was calculated again with the walls' scattering added to the modes' widths. The values by axis within one grain include tunnelling.", "Tunnelling isn't calculated again for the mean values without four-phonon scattering and with one isotope of each element, but is held at 0.20 W/(m K).", "By the fitted force constants, the lowest optical mode at Γ is 56 cm⁻¹, moving the atoms mostly perpendicular to c, with 83% of its kinetic energy on I and 14% on Bi; and the lowest mode of the waves that double the cell, at Z, is 23 cm⁻¹, moving the atoms mostly perpendicular to c, with 68% of its kinetic energy on Bi and 24% on Tb. Under 40 cm⁻¹ the fit can be off by tens of cm⁻¹, and can hide a weak instability. A mode can be low because its atoms are heavy, so these shares needn't show which atom is held most loosely.", "A separate calculation of its harmonic spectrum, by frozen waves, found no imaginary mode at its own wavevectors.", "The remaining notes are on the crystal's structure and ground state.", "The ground state's band edges weren't searched for again with spin–orbit coupling, so its gap with that may be too wide."]}, "run_times": {"this_property": ["Drawing of randomly displaced supercells: 1 s on 4 vCPUs (AMD EPYC).", "Our DFT code, r²SCAN single point, 60 runs: from 15 s (24 atoms, 12 k-points) to 36 s (40 atoms, 2×2×2 k-mesh) on 4 vCPUs (AMD EPYC), summing to 26 min.", "Our DFT code, r²SCAN single point, 34 runs: from 10 s (40 atoms, 10 k-points) to 21 s (40 atoms, 20 k-points) on 16 vCPUs (AMD EPYC), summing to 7.8 min.", "Our DFT code, r²SCAN DFPT permittivity and Born charges with their ground state (8 atoms, 100 k-points, 400-point k-mesh for the field's response in a reduced basis, 864-point k-mesh for the sum of the electric susceptibility): 2.1 min on 4 vCPUs (AMD EPYC).", "phono3py and FourPhonon, phonon Boltzmann transport with three-phonon scattering and randomly sampled four-phonon processes, after a fit of force constants to given forces (8 atoms, 1,125 three-phonon q-points): 2.0 min on 16 vCPUs (Intel Xeon).", "Together these used 4.5 vCPU-hours."]}}